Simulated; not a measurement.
{"formula": "Cu2Ga2TeS3", "space_group": "C2", "property": "point defect", "of": {"defect": "Cu vacancy"}, "method": {"name": "r²SCAN supercell at one k-point, searched from several starting structures in PBEsol, corrected for its size, and set against HSE06's band edges", "program": "VASP 6.6.1, with our DFT code for the band edges and the permittivity, and pydefect 0.10.1 for the correction"}, "notes": ["Charges from +1 to −1 were calculated, in a supercell of 48 atoms whose images lie 10.3 Å apart. There, at one mean-value k-point, away from Γ, VASP relaxed six defect structures with PBEsol, and then, with r²SCAN, the best at each charge that the defect held. A relaxation stops, often at its first step in the second functional, once it is predicted to gain under 4 meV more in the first or 8 meV in the second, and that gain is counted. One that runs out of steps may have up to 50 meV left. The size correction (after Kumagai and Oba) uses a static permittivity of 10.7 to 11.6 by axis.", "The remaining notes are on the crystal's structure and ground state.", "r²SCAN puts Cu's and Ag's filled d levels too high, so such a compound's gap is typically 0.6 to 1.1 eV too narrow, and can close."], "caution": "Some of these results are doubtful; see the notes after them.", "structure": {"cell": {"a": 12.141, "b": 5.484, "c": 5.513, "beta": 116.31}, "sites": [["Cu", "4c", 0.1382, 0, 0.8629], ["Ga", "4c", 0.1301, 0.5417, 0.3961], ["Te", "2a", 0, 0.2593, 0], ["S", "2b", 0, 0.78, 0.5], ["S", "4c", 0.25, 0.2769, 0.746]], "relaxed_in": "r²SCAN", "starting_structure": "a calculated one from the Open Quantum Materials Database"}, "values": {"host_band_gap_eV": 1.77, "stable_charges": [0, -1], "transition_levels": [{"charges": "0/-1", "above_valence_band_eV": 0.05, "below_conduction_band_eV": 1.72, "kind": "shallow acceptor"}], "formation_energy_with_fermi_level_at_valence_band_top_eV": {"0": 0.76, "-1": 0.81}, "formation_energy_with_fermi_level_in_mid_gap_eV": -0.07, "growth_for_these_energies": {"favours_the_defect": "most", "chemical_potentials_from_elements_at_0_K_eV": {"Cu": -0.35}, "in_equilibrium_with": ["the phases into which the crystal would decompose, in its place", "solid CuGaTe₂ from the Materials Project", "solid Ga₂Te₅ from the Materials Project", "solid CuGa₅Te₈ (structure by analogy)"]}, "opposite_growth": {"chemical_potentials_from_elements_at_0_K_eV": {"Cu": 0.0}, "in_equilibrium_with": ["the phases into which the crystal would decompose, in its place", "elemental Cu"], "adds_to_formation_energy_eV": 0.35}}, "ground_state": {"method": "r²SCAN", "program": "our DFT code", "energy_above_hull_meV_per_atom": 42, "magnetic_order": "none"}, "notes_on_the_results": {"notes": ["Aligned by the mean electrostatic potential, HSE06's valence-band top lies 0.63 eV below r²SCAN's, and its conduction-band bottom 0.17 eV above r²SCAN's, whose gap is 0.98 eV with the supercell's settings. These values leave out spin–orbit coupling, which narrows the ground state's gap by 0.02 eV. Unless it is said below, a deep level stays put while those edges move, so its depth changes by that edge's shift.", "The level (0/−1) is shallow: no deeper state of its hole was found by a search that began in PBEsol, and a hydrogen-like model with a calculated band mass of 0.49 free-electron masses binds it by roughly 0.054 eV.", "At a charge of −1, its 3 nearest S (at first 2.31 Å away) move about 0.05 Å outwards, and its nearest Te (at first 2.56 Å away) moves about 0.2 Å inwards.", "These energies put the crystal 42 meV per atom above its competing phases of other formulas, so it is taken as level with them, which narrows the chemical potentials' range or fixes them.", "With the Fermi level less than 0.96 eV below the conduction-band bottom its energy is below zero, so it would form until it had pushed the Fermi level back."], "on_the_method": {"known_error": "This sort of defect wasn't checked systematically, but donors' levels deeper than 0.1 eV were 0.4 eV from measured ones on average, and anion vacancies' 0.6 eV; formation energies were 0.5 eV off for Schottky and Frenkel pairs, nearly all in halides, and a like calculation of neutral oxygen vacancies was 0.8 eV off."}}, "run_times": {"this_property": ["Our DFT code, r²SCAN single point (8 atoms, 60 k-points): 8 s on 4 vCPUs (AMD EPYC).", "Our DFT code, HSE06 single point with band energies (8 atoms, 5×5×5 k-mesh, bands at 3 k-points): 2.5 min on 16 vCPUs (AMD EPYC).", "Our DFT code, r²SCAN single point with band energies (8 atoms, 128 k-points, bands at 4 k-points): 13 s on 4 vCPUs (AMD EPYC).", "Our DFT code, r²SCAN DFPT Γ-point phonons, permittivity and Born charges with their ground state (8 atoms, 128 k-points, 432-point k-mesh for the density and further k-points of its own for the field's response): 2.4 min on 16 vCPUs (AMD EPYC).", "pydefect, finite-size charge corrections, 5 runs: 2 to 3 s each on 4 vCPUs (AMD EPYC), summing to 11 s.", "Its runs, timed or not, include those on the perfect crystal, and any on an element, but not those behind its hull of competing phases."]}}